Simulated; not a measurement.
{"formula": "K3Cu2Br7", "space_group": "I4/mmm", "property": "optical response and colour of a metal", "method": {"name": "r²SCAN+U+rVV10 (U = 3 eV on Cu)", "program": "dft", "known_error": "In our tests on 21 metals, its reflectance near 633 nm missed the measured one by 4 percentage points in the median, but by 19 to 28 in copper, TiN and AuAl₂, and in an earlier test by 38 in VN."}, "notes": ["The spectrum is that of independent particles, without local fields or spin–orbit coupling. The free electrons' damping isn't calculated, but taken as 0.1 eV. The transitions between bands are smeared by 0.1 eV, and their lifetimes, which would smooth peaks and dips, are left out.", "A reflectance is a flat surface's at normal incidence, and the colour is that of its mirror reflection in daylight. They and ε are means over polarisations. The film is free-standing and has that mean ε, and the sunlight is AM1.5G. The sphere is far smaller than the wavelength, and a value for a range is a mean over photon energy. The dip is the lowest clear local minimum from 390 to 750 nm, and its place is only rough.", "The lowest plasmon is taken as the first energy at which ε₁ rises through zero with an ε₂ under 2, or under 5 if that zero is sharp. The strongest peak of energy loss can lie far higher."], "caution": "Some of these results are doubtful; see the notes after them.", "values": {"unscreened_plasma_energy_of_free_electrons_eV": 2.31, "least_unscreened_plasma_energy_over_polarisations_eV": 0.37, "polarisation_of_plasmon_and_onset": "across c", "lowest_plasmon_eV": 1.64, "interband_onset_eV": null, "width_of_clear_window_above_plasmon_eV": 0.0, "reflectance_percent": {"450 nm": 1, "550 nm": 5, "633 nm": 11, "650 nm": 18}, "permittivity_at_633_nm": {"ε1": 0.43, "ε2": 1.1}, "dip_in_reflectance": {"wavelength_nm": 460, "reflectance_percent": 1}, "interband_ε2": {"0.5 eV": 6.7, "0.75 eV": 6.5, "1 eV": 8.6, "1.25 eV": 5.1, "1.5 eV": 2.3, "2 eV": 1.0, "3 eV": 0.03, "5 eV": 0.5}, "colour_CIELAB": {"L*": 29, "a*": 9, "b*": 23, "C*": 24}, "sunlight_absorbed_by_an_opaque_piece_percent": 69, "daylight_through_a_10_nm_film_percent": 89, "width_of_hyperbolic_range_eV": 0.38, "absorption_of_a_small_sphere_in_water_um2_per_um3": {"400 to 700 nm": 9.1, "700 to 1350 nm": 30}, "mean_interband_ε2_from_800_to_2500_nm": 6.0}, "structure": {"cell": {"a": 5.085, "c": 25.925}, "sites": [["K", "2a", 0, 0, 0], ["K", "4e", 0, 0, 0.1792], ["Cu", "4e", 0, 0, 0.4013], ["Br", "2b", 0, 0, 0.5], ["Br", "4e", 0, 0, 0.3043], ["Br", "8g", 0, 0.5, 0.0933]], "relaxed_in": "r²SCAN+U+rVV10 (U = 3 eV on Cu)", "starting_structure": "a calculated one from the Alexandria database"}, "ground_state": {"method": "r²SCAN+U+rVV10", "program": "dft", "energy_above_hull_meV_per_atom": 36, "magnetic_order": "none"}, "notes_on_the_results": {"notes": ["The free electrons' plasma energy is 2.31 eV (2.8 across c and 0.4 along c). The plasmon is given for light polarised across c, where the crystal conducts best. With the transitions between bands, the lowest plasmon lies at 1.64 eV, where that polarisation's ε₁ rises through zero and ε₂, with the free electrons' part, is 1.4. By axis, the lowest plasmons are: 1.64 eV across c and 1.93 eV along c.", "Up to 8 eV, the mean ε₂ of the transitions between bands has local peaks of 8.9 at 1.0 eV and 0.75 at 4.2 eV. For light polarised across c, the ε₂ of the transitions between bands is already over 1 at 0.3 eV, the lowest energy that is looked at, so no onset is given. But it falls under 1 higher up. Counting only energies below 5 eV, it stays there longest from 2.28 eV, and that stretch ends at 5.26 eV. It is over 1 at the plasmon, so no clear window, in which it would stay under 1, opens there.", "Between 0.5 and 5 eV, a small sphere of it in water absorbs with its most prominent peak at 1.69 eV, where its cross-section for each volume is 42 μm² per μm³ and ε is −2.8 + 1.6i for the polarisation that absorbs most. The sphere's plasmon needs ε₁ near −3.5 and a small ε₂.", "From 0.3 eV, the lowest energy that is looked at, to 0.68 eV the crystal is hyperbolic: ε₁ is negative for one polarisation and positive for another, and in both larger in size than ε₂. The loss matters least at 0.35 eV, where ε is −58 + 27i across c and 19 + 8.6i along c. Its upper end is set by the positive ε₁, and just beyond it ε is 15 + 15i along c.", "Along the direction that has next to no free electrons, ε₁ is negative near 1.8 eV, just above a strong transition between bands. Local fields would move that resonance up, and its lifetime, which the smearing here gives no far tail, would weaken it. So a contrast, a colour or a hyperbolic range that rests on it is unreliable.", "The remaining notes are on the crystal's structure and ground state.", "The crystal comes out as a metal with its U, which suits insulators: a U favours moments, and an order of charges or orbitals that would open a gap can be missed."]}, "run_times": {"this_property": ["r²SCAN+U+rVV10 single point with independent-particle optics (12 atoms, 256 k-points, 128-point k-mesh for the optics, 150 bands, k·p interpolation between the k-points): 2.2 min on 4 vCPUs (Intel Xeon)."]}}